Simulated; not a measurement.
{"formula": "Ge4TeSe3", "space_group": "Pmn2_1", "property": "band gap", "method": {"name": "HSE06, without phonons or spin–orbit coupling, but for the values that name the coupling", "program": "dft"}, "notes": ["HSE06's band edges were sought on its k-mesh, at points where the ground state's bands lie at or near their edges, and where its own levels pointed to a narrower gap. So a place that symmetry doesn't fix is usually taken from those bands, and is only rough.", "The change that spin–orbit coupling makes to the gap is from HSE06 made self-consistent with it.", "In our tests on 16 gaps under 4 eV, HSE06 with the coupling was 0.2 eV narrower than measured on average, and it can be 1 eV narrower in an ionic crystal.", "Coordinates of k are in the reciprocal axes of the conventional cell."], "values": {"band_gap_eV": 0.88, "gap_type": "indirect", "valence_top_at": "near k = (0.21, 0.4, 0.02)", "conduction_bottom_at": "near k = (0, 0.5, 0.45)", "least_direct_gap_eV": 0.94, "least_direct_gap_at": "near k = (0, 0.5, 0.45)", "band_gap_with_spin_orbit_eV": 0.82, "least_direct_gap_with_spin_orbit_eV": 0.88}, "structure": {"cell": {"a": 11.43, "b": 5.817, "c": 5.823}, "sites": [["Ge", "2a", 0, 0.2087, 0], ["Ge", "2a", 0, 0.7597, 0.4687], ["Ge", "4b", 0.2452, 0.712, 0.9689], ["Te", "2a", 0, 0.2449, 0.5223], ["Se", "2a", 0, 0.7632, 0.0276], ["Se", "4b", 0.2495, 0.2698, 0.0242]], "relaxed_in": "r²SCAN+rVV10", "starting_structure": "a calculated one from the Alexandria database"}, "ground_state": {"method": "r²SCAN+rVV10", "program": "dft", "energy_above_hull_meV_per_atom": 69, "band_gap_eV": 0.67, "band_gap_with_spin_orbit_eV": 0.62, "magnetic_order": "none"}, "notes_on_the_results": {"on_the_method": {"known_error": "In our tests on 27 semiconductors to which it gave under 1 eV, HSE06 missed the measured gap by 0.2 eV on average."}}, "run_times": {"this_property": ["HSE06 single point with band energies (16 atoms, 75 k-points, bands at 7 k-points): 50 s on 32 vCPUs (AMD EPYC).", "HSE06 single point with band energies (16 atoms, 8 k-points, bands at 2 k-points): 29 s on 16 vCPUs (AMD EPYC).", "HSE06+SOC single point with band energies (16 atoms, 8 k-points, bands at 2 k-points): 2.3 min on 32 vCPUs (AMD EPYC).", "Together these used 1.8 vCPU-hours."]}}